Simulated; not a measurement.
{"formula": "Nd3Ni13B2", "space_group": "P6/mmm", "property": "the elastic constants, and the bulk, shear and Young's moduli, in a hybrid", "method": {"name": "small strains in a hybrid, starting from the crystal as relaxed in PBE0", "program": "dft", "run_in": "PBE0", "as_run": ["There are no reliable elastic constants in PBE0. The different strains' stresses disagree too much to give reliable elastic constants."], "in_general": "The crystal is strained slightly along each independent direction, in the hybrid that relaxed it and its own magnetic order. Each cell's atoms are relaxed on a coarse k-mesh, and r²SCAN's change of stress on a fine one corrects for that, except in a magnetic or correlated insulator, or where a strain nearly closes r²SCAN's gap. The moduli are Hill's means at 0 K. The DFT code relaxes the crystal and each strained cell's atoms, and gives the stresses. Our own scripts combine them and fit the constants.", "caveats": ["Those differ slightly, which adds to the error of any difference between the runs, and can by itself fail a check.", "Our PAW files hold the 4f electrons of Nd in the core, as those of a trivalent ion, so its 4f moments and levels are left out unless a method treats that shell by name."]}, "caution": "Some of these results are doubtful; see the notes after them.", "structure": {"cell": {"a": 4.998, "c": 11.004}, "sites": [["Nd", "1a", 0, 0, 0], ["Nd", "2e", 0, 0, 0.3263], ["Ni", "3g", 0.5, 0, 0.5], ["Ni", "4h", "1/3", "2/3", 0.3141], ["Ni", "6i", 0.5, 0, 0.1288], ["B", "2c", "1/3", "2/3", 0]], "relaxed_in": "PBE0", "starting_structure": "a measured one from the Crystallography Open Database"}, "values": {"bulk_modulus_in_GPa": null, "shear_modulus_in_GPa": null, "Young's_modulus_in_GPa": null}, "notes_on_the_results": {"notes": ["There are no reliable elastic constants in PBE0. The different strains' stresses disagree too much to give reliable elastic constants.", "A linear fit to the stresses all the same gives, in GPa, C₁₁ = 254, C₁₂ = 104, C₁₃ = 8.6, C₃₃ = 299, C₄₄ = 21.6 (atoms relaxed under strains of about 2%, x along a and y in the plane of a and b). Hill's mean of those gives a bulk modulus of 116 GPa and a shear modulus of 54.5 GPa. These numbers may be far off, and don't count as results."]}, "run_times": {"this_calculation": ["r²SCAN relaxation in a fixed cell for the elastic constants, 10 runs (36 atoms, 300 k-points, spin-polarised): from 6.3 min to 56 min (both of those: 5 steps) on 16 vCPUs, summing to 3.7 h.", "PBE0 relaxation in a fixed cell for the elastic constants, 5 runs (36 atoms, 25 k-points, spin-polarised): from 42 min (6 steps) to 6.7 h (16 steps) on 32 vCPUs (AMD EPYC), summing to 16 h.", "r²SCAN single point for the elastic constants, 6 runs (36 atoms, 25 k-points, spin-polarised): 39 to 58 s each on 4 vCPUs (Intel Xeon), summing to 4.5 min.", "r²SCAN single point for the elastic constants, 4 runs (36 atoms, 25 k-points, spin-polarised): 16 to 25 s each on 16 vCPUs (AMD EPYC), summing to 82 s.", "r²SCAN single point for the elastic constants, 10 runs (36 atoms, 300 k-points, spin-polarised): 86 s to 32 min each on 16 vCPUs, summing to 79 min.", "Together these used 588 vCPU-hours."]}}